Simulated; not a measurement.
{"formula": "KZnPS4", "space_group": "P2_1/m", "property": "refractive index and optical absorption", "method": {"name": "r²SCAN+rVV10 by independent particles, moved to HSE06's gap, without excitons, local fields, phonons or spin–orbit coupling", "program": "dft", "known_error": "In our tests on 54 crystals with direct gaps over 1.2 eV, it missed the refractive index measured below the gap by 3% on average, while Abbe numbers were about a quarter too high, and absorption near the edge was often only half the measured."}, "notes": ["Local fields, which are strong in a molecule or a molecular ion, would lower the index most along its bonds, and can halve the birefringence.", "The onsets share the error of HSE06's gap. In our tests on 150 semiconductors to which it gave 1 to 4 eV, HSE06 missed the measured gap by 0.3 eV on average, and was up to about 1 eV too narrow in ionic ones.", "Coordinates of k are in the reciprocal axes of the conventional cell.", "The remaining notes are on the crystal's structure and ground state.", "The gap in r²SCAN+rVV10 is typically 20 to 30% too narrow, by our tests."], "structure": {"cell": {"a": 5.845, "b": 7.066, "c": 8.469, "beta": 105.32}, "sites": [["K", "2e", 0.2482, 0.25, 0.0894], ["Zn", "2e", 0.3011, 0.25, 0.6616], ["P", "2e", 0.8159, 0.25, 0.6946], ["S", "2e", 0.5399, 0.25, 0.4861], ["S", "2e", 0.6576, 0.25, 0.8847], ["S", "4f", 0.0372, 0.0212, 0.7141]], "relaxed_in": "r²SCAN+rVV10", "starting_structure": "a calculated one from the Alexandria database"}, "values": {"refractive_index_at_long_wavelengths": 2.08, "electronic_permittivity": 4.33, "refractive_index_at_589_nm": 2.15, "refractive_index_at_589_nm_by_polarisation": {"along b": 2.08, "perpendicular to the ab plane": 2.09, "along a": 2.26}, "birefringence_at_long_wavelengths": 0.164, "birefringence_at_589_nm": 0.18, "abbe_number": 22, "onset_of_direct_absorption_at_1_per_μm_eV": 3.84, "onset_above_band_gap_eV": 0.67, "onset_of_direct_absorption_at_10_per_μm_eV": 4.51, "direct_absorption_at_589_nm_per_μm": 0, "efficiency_of_an_ideal_solar_cell_0.5_μm_thick_by_direct_absorption_percent": 0.6}, "ground_state": {"method": "r²SCAN+rVV10", "program": "dft", "energy_above_hull_meV_per_atom": 68, "magnetic_order": "none"}, "notes_on_the_results": {"notes": ["Every transition is moved up by 0.81 eV, which makes the least direct gap 3.25 eV, as in HSE06. The band gap in HSE06 is 3.17 eV, and without phonons nothing is absorbed between the two.", "The transition across r²SCAN+rVV10's least direct gap, at the zone-boundary point k = (0, 0, 0.5), is forbidden or nearly so: its Kane energy 2|p|²/m is under 0.01 eV. The first transition at that point whose mean Kane energy is 1 eV or more lies 2.63 eV higher.", "Direct absorption that is under 1 per μm, but can still matter in a thick piece, begins at the least direct gap of 3.25 eV.", "Some polarisation reaches 1 per μm at 3.63 eV, and at 4.06 eV all of them do, a spread of 0.44 eV. The first polarisation lies along b and the last at 45° from c, 90° apart.", "Up to 10 eV, the mean ε₂, smoothed by 0.1 eV, has peaks of 5.1 at 6.0 eV, 6.7 at 7.2 eV and 9.3 at 8.8 eV.", "Sunlight (AM1.5G) offers 1.1 mA/cm² above the band gap of 3.17 eV, of which a film 500 nm thick on a mirror, with no reflection at its front, absorbs 0.2 by direct transitions. With only the radiative loss of a perfect absorber with that gap, a film's efficiency would be 0.6%."]}, "run_times": {"this_property": ["HSE06 single point with band energies (14 atoms, 30 k-points, bands at 5 k-points): 13 s on 16 vCPUs (Intel Xeon).", "r²SCAN+rVV10 single point with independent-particle optics (14 atoms, 48 k-points, 24-point k-mesh for the optics, 113 bands, k·p interpolation between the k-points): 95 s on 4 vCPUs (Intel Xeon).", "r²SCAN+rVV10 single point with independent-particle optics (14 atoms, 48 k-points, 1 k-point for the optics, 25 empty bands): 41 s on 4 vCPUs (Intel Xeon).", "Together these used 13 vCPU-minutes."]}}